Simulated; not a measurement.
{"formula": "BaMg2AgSi", "space_group": "I4mm", "property": "optical response and colour of a metal", "method": {"name": "r²SCAN", "program": "dft", "known_error": "In our tests on 21 metals, its reflectance near 633 nm missed the measured one by 4 percentage points in the median, but by 19 to 28 in copper, TiN and AuAl₂, and in an earlier test by 38 in VN."}, "notes": ["The spectrum is that of independent particles, without local fields or spin–orbit coupling. The free electrons' damping isn't calculated, but taken as 0.1 eV. The transitions between bands are smeared by 0.1 eV, and their lifetimes, which would smooth peaks and dips, are left out.", "A reflectance is a flat surface's at normal incidence, and the colour is that of its mirror reflection in daylight. They and ε are means over polarisations. The film is free-standing and has that mean ε, and the sunlight is AM1.5G. The sphere is far smaller than the wavelength, and a value for a range is a mean over photon energy.", "r²SCAN puts the filled d bands of Ag too high, so any transitions from them begin too low, in a true metal by some tenths of an eV.", "The lowest plasmon is taken as the first energy at which ε₁ rises through zero with an ε₂ under 2, or under 5 if that zero is sharp. The strongest peak of energy loss can lie far higher. Over 8 eV ε₁ often grazes zero, so the plasmon can be many eV wide, and another zero could have counted. Its energy hasn't been tested against measurement."], "values": {"unscreened_plasma_energy_of_free_electrons_eV": 3.89, "least_unscreened_plasma_energy_over_polarisations_eV": 3.7, "polarisation_of_plasmon_and_onset": "along c", "lowest_plasmon_eV": 10.17, "interband_onset_eV": null, "reflectance_percent": {"450 nm": 54, "550 nm": 58, "633 nm": 50, "650 nm": 50}, "permittivity_at_633_nm": {"ε1": 5.8, "ε2": 21}, "interband_ε2": {"0.5 eV": 8.5, "0.75 eV": 19, "1 eV": 10, "1.25 eV": 12, "1.5 eV": 15, "2 eV": 22, "3 eV": 11, "5 eV": 4.7}, "colour_CIELAB": {"L*": 80, "a*": -5, "b*": 2, "C*": 5}, "sunlight_absorbed_by_an_opaque_piece_percent": 48, "daylight_through_a_10_nm_film_percent": 22, "width_of_hyperbolic_range_eV": 0.0, "absorption_of_a_small_sphere_in_water_um2_per_um3": {"400 to 700 nm": 17, "700 to 1350 nm": 6.1}, "mean_interband_ε2_from_800_to_2500_nm": 13}, "structure": {"cell": {"a": 4.575, "c": 12.062}, "sites": [["Ba", "2a", 0, 0, 0], ["Mg", "4b", 0, 0.5, 0.2378], ["Ag", "2a", 0, 0, 0.3869], ["Si", "2a", 0, 0, 0.6089]], "relaxed_in": "r²SCAN", "starting_structure": "a calculated one from the Open Quantum Materials Database"}, "ground_state": {"method": "r²SCAN", "program": "dft", "energy_above_hull_meV_per_atom": 51, "magnetic_order": "none"}, "notes_on_the_results": {"notes": ["The free electrons' plasma energy is 3.89 eV (3.7 across c and 4.3 along c). The plasmon is given for light polarised along c, where the crystal conducts best. That polarisation's ε₁ first rises through zero at 0.60 eV, but with an ε₂ of 45 that is too damped to count as a plasmon. The lowest zero that is sharp, or has little loss, is the plasmon at 10.17 eV.", "Up to 8 eV, the mean ε₂ of the transitions between bands has local peaks of 22 at 0.7 eV and 23 at 2.1 eV. For light polarised along c, the ε₂ of the transitions between bands is already over 1 at 0.3 eV, the lowest energy that is looked at, so no onset is given. A clear window, in which it stays under 1 just above the plasmon, is looked for only where the plasmon lies under 5 eV.", "At 633 nm, depending on the polarisation, it reflects 47% across c and 56% along c, a contrast of 9 points.", "The absorption of a small sphere of it in water has no strong, clear peak between 0.5 and 5 eV, but rises to 111 μm² per μm³ by 5 eV. The sphere's plasmon needs ε₁ near −3.5 and a small ε₂.", "From 0.85 eV to 1.24 eV, ε₁ is negative for one polarisation and positive for another, and that is the widest of several such stretches. But to count as hyperbolic it has to be larger in size than ε₂ in both, and no such range is 0.05 eV wide. Within that stretch it comes nearest at 1.05 eV, where ε is 7.3 + 11i across c and −9.3 + 14i along c."]}, "run_times": {"this_property": ["r²SCAN single point with independent-particle optics (5 atoms, 512 k-points, 69 bands, k·p interpolation between the k-points): 40 s on 4 vCPUs (AMD EPYC)."]}}